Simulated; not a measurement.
{"formula": "Zr3Sn2S8", "space_group": "C2/m", "property": "Mössbauer parameters", "of": {"nucleus": "119Sn"}, "method": {"name": "r²SCAN+rVV10", "program": "dft", "known_error": "In our tests its isomer shifts missed 27 measured ones by 0.12 mm/s on average, and its splittings were typically a quarter off, and too large for tin(II)."}, "notes": ["The parameters are for atoms at rest. Velocities are for the γ ray of 23.87 keV. The splitting has the sign of eQVzz, for the excited level's tabulated quadrupole moment Q of −132 mb (Stone, IAEA, INDC(NDS)-0833, 2021).", "The isomer shift is against CaSnO₃ or SnO₂, from the density at the nucleus by a straight line that is fitted to the measured shifts of 27 sites. How well it ranks similar crystals hasn't been tested.", "Spin–orbit coupling is left out, which can move the gradients at and beside Sn. In our tests it moved some heavy elements' by next to nothing, and Bi's in Bi₂Se₃ by over half.", "Where the asymmetry is near 1, the signs and Vzz's axis say little."], "caution": "The crystal's structure or ground state is in some doubt; see the notes after the results.", "values": {"sites": {"Sn": {"isomer_shift_mm_per_s": 3.8, "quadrupole_splitting_mm_per_s": -0.37, "Vzz_1e21_V_per_m2": 3.89, "asymmetry": 0.96, "Vzz_axis": "along c"}}}, "structure": {"cell": {"a": 13.908, "b": 7.414, "c": 6.462, "beta": 107.97}, "sites": [["Zr", "2a", 0, 0, 0], ["Zr", "4h", 0, 0.2597, 0.5], ["Sn", "4i", 0.272, 0, 0.8459], ["S", "4i", 0.1067, 0, 0.4004], ["S", "4i", 0.3849, 0, 0.5569], ["S", "8j", 0.1118, 0.2363, 0.8998]], "relaxed_in": "r²SCAN+rVV10", "starting_structure": "a calculated one from the Alexandria database"}, "ground_state": {"method": "r²SCAN+rVV10", "program": "dft", "energy_above_hull_meV_per_atom": 64, "magnetic_order": "none"}, "notes_on_the_results": {"notes": ["By Löwdin's projections, Sn's valence shell holds 1.87 s and 1.52 p electrons, of which the p orbital along the axis of Vzz holds 0.48 electrons, and the two across it 0.52 each on average. These counts move charge from anions to cations, so they compare only between sites with like neighbours, and to about 0.03 electron. In our tests an imbalance of under 0.2 electron followed the gradient poorly. In a few test crystals an s electron was worth about +3.6 mm/s of shift, and a p electron −0.4.", "The remaining notes are on the crystal's structure and ground state.", "At its size, the gap in r²SCAN+rVV10 is typically 20 to 40% too narrow, by our tests, and can be under half the real one."]}, "run_times": {"this_property": ["r²SCAN+rVV10 single point with electric field gradients (13 atoms, 135 k-points): 10 s on 16 vCPUs (AMD EPYC).", "r²SCAN+rVV10 single point (13 atoms, 135 k-points): 9 s on 16 vCPUs (AMD EPYC).", "Together these used 5.1 vCPU-minutes."]}}